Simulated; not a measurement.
{"formula": "Mg2Ni6B", "space_group": "Fm-3m", "property": "relaxed structure and formation energy", "method": {"name": "r²SCAN", "program": "dft", "known_error": "On magnetic metals in our tests, it missed measured formation enthalpies by 0.08 eV per atom and volumes by 2% on average. Its competing phases and elements may have used any of our builds. Put on one zero, their energies agreed within 0.13 meV per atom in nine of ten, but about one magnetic run in fifty ended in another state."}, "notes": ["A learned potential took the relaxation's first steps, and DFT finished it. No distortion of lower symmetry was looked for, except any that an order of spins or orbitals brings, so the crystal may be unstable against one.", "The hull is built from a list of measured and predicted phases of these elements, in the same method. Most of those were relaxed by a learned potential and then loosely by DFT, which in a few left the potential's cell as it was.", "In our tests the cohesive energies of 22 transition metals missed by 0.4 eV per atom on average, and a compound carries its elements' errors in proportion.", "The states at the Fermi level are averaged over about 0.1 eV.", "The formation energy is relative to hcp Mg, ferromagnetic fcc Ni and α-rhombohedral B.", "Our list of phases has no other structure of this formula, so none was compared."], "caution": "Some of these results are doubtful; see the notes after them.", "structure": {"cell": {"a": 7.384}, "sites": [["Mg", "8c", 0.25, 0.25, 0.25], ["Ni", "24e", 0.2618, 0, 0], ["B", "4a", 0, 0, 0]], "relaxed_in": "r²SCAN", "before_relaxation": {"source": "a calculated one from the Alexandria database", "space_group": "Fm-3m", "cell": {"a": 7.466}, "sites": [["Mg", "8c", 0.25, 0.25, 0.25], ["Ni", "24e", 0.2614, 0, 0], ["B", "4a", 0, 0, 0]]}}, "values": {"formation_energy_eV_per_atom": -0.229, "energy_above_hull_meV_per_atom": 8, "cohesive_energy_eV_per_atom": 4.4, "band_gap_eV": 0.0, "states_at_fermi_level_per_eV_per_atom": 0.78, "unenhanced_sommerfeld_coefficient_mJ_per_K2_per_mol_of_atoms": 1.83, "density_g_per_cm3": 6.79, "volume_Å3_per_atom": 11.18, "magnetic_order": "ferromagnetic", "kind_of_order_is_decided_in_this_method": false, "net_moment_μB_per_formula_unit": 0.57, "dimensions_of_bonding": 3, "is_polar": false, "nearest_neighbours_Å": {"Ni–B": 1.93, "Mg–Ni": 2.61}, "neighbours": {"Mg": "12 Ni at 2.61 Å [cuboctahedron]", "Ni": "1 B at 1.93 Å, 8 Ni (4 at 2.49 and 4 at 2.73 Å) and 4 Mg at 2.61 Å", "B": "6 Ni at 1.93 Å [BNi₆ octahedron]"}, "shortest_distances_of_other_pairs_Å": {"Mg–Mg": 3.69}, "lowest_mixture_of_other_formulas": [{"formula": "MgNi2", "space_group": "P6_3/mmc", "share_of_atoms": 0.439, "formation_energy_eV_per_atom": -0.167, "structure_is_from": "the Materials Project"}, {"formula": "Mg3Ni20B6", "space_group": "Fm-3m", "share_of_atoms": 0.439, "formation_energy_eV_per_atom": -0.289, "structure_is_from": "the Materials Project"}, {"formula": "Mg3Ni7B2", "space_group": "R-3m", "share_of_atoms": 0.121, "formation_energy_eV_per_atom": -0.296, "structure_is_by_analogy": true}], "energy_above_that_mixture_meV_per_atom": 8}, "notes_on_the_results": {"notes": ["The relaxed crystal is itself among the listed phases, one from Alexandria.", "The magnetic order is undecided, since the lowest states are too close to rank with confidence. DFT often gives a metal weak moments that the real one lacks, so this one's may not be real."]}, "run_times": {"relaxation_and_ground_state": ["The learned potential PET-OMat, first guess at the structure, which DFT may not use (9 atoms): 7 s on 4 vCPUs (Intel Xeon).", "r²SCAN single point, 10 runs: from 5 s (9 atoms, 7×7×7 k-mesh, light settings) to 29 s (9 atoms, 7×7×7 k-mesh, spin-polarised, light settings) on 4 vCPUs (AMD EPYC), summing to 2.2 min.", "r²SCAN single point, 2 runs (18 atoms, 256 k-points, spin-polarised, light settings): 9 to 11 s each on 16 vCPUs (AMD EPYC).", "r²SCAN relaxation (9 atoms, 7×7×7 k-mesh, spin-polarised, 5 steps): 15 s on 4 vCPUs (AMD EPYC).", "r²SCAN single point with band energies (9 atoms, 1,024 k-points, bands at 96 k-points, spin-polarised): 11 s on 16 vCPUs (AMD EPYC).", "Together these used 19 vCPU-minutes."]}}